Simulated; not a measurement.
{"material": "amorphous SiO₂/largely crystalline HfO₂ with an oxide layer of 50% Ga and 50% Y", "family": "dipole layers between amorphous silica and largely crystalline hafnia", "design": {"dopant": "Ga", "codopant": "Y", "share": 50}, "added_cations_1e14_per_cm2": {"Ga": 3.63, "Y": 3.63}, "method": "Learned potentials made this structure. NEP89 quenched the two films, and PET-MAD relaxed them, and then, with every mass set to 25 u, melted the middle of the stack at 5000 K, held it at 3200 K for 4.5 ps, cooled it to 1400 K in 9 ps and then to 100 K, and relaxed it. r²SCAN at 500 eV (PAW, Γ point, dipole correction) then relaxed it for up to 12 steps, towards 0.12 eV/Å. Atoms tagged 0 stayed where the potentials put them, and those tagged 2 moved as one body. The undoped stacks' and crystalline oxides' values were calculated beforehand in the DFT code, with the same PAW files. A threshold shift is the vacuum step of a blank, which is the same stack with a layer of HfO₂, less this stack's.", "check_against_measurements": "This method missed its check: for six elements, differences between mean shifts were 0.32 V off, where 0.25 was allowed and predicting no change gives 0.44. That supports a large change's direction, and not its size. The other quantities are unchecked. No measured shift was compared for Ga. Measured with Y alone, in other stacks: −0.14 V for 0.1 nm of its oxide, and −0.22 V for 0.7 nm (Zheng et al., IEEE Transactions on Electron Devices, 2022).", "limits": "There is no silicon channel, gate metal or fixed charge, and the layer was put at the interface by hand. The potentials have no explicit long-range electrostatics. PET-MAD's energies favour large dipoles more than r²SCAN's do, so it probably exaggerates differences between layers. The slab's free faces can set its gap. The melt's height is fixed by an assumed volume for each oxide, which the added thickness mostly repeats.", "note": "This is one small glass. Its step scatters from glass to glass by 0.6 to 1.2 V, depending on the layer, so only the mean of many is a prediction. A state's shares are as the DFT code divides it among the atoms, and another division would give other shares.", "zero_of_the_shifts": "The blank only adds HfO₂ to HfO₂, which should shift nothing, yet its vacuum step lies 0.26 ± 0.05 V from that of the stack with no layer, for an unknown cause. So the zero of these shifts is unsure by about that much, and those from the blank were mostly more negative than the measured ones. This layer's mean shift is negative from the blank and positive from the stack with no layer, so the calculation doesn't show which way it moves a threshold.", "threshold_shift_of_all_cells_V": {"mean": -0.249, "standard_error": 0.071, "cells": 126, "mean_from_the_stack_with_no_layer": 0.009}, "r2SCAN": {"vacuum_step_hafnia_less_silica_eV": -1.32, "slab_gap_eV": 4.372, "highest_filled_state_shares": {"O": 0.94, "Si": 0.0, "Hf": 0.04, "Ga": 0.01, "Y": 0.01}, "lowest_empty_state_shares": {"O": 0.4, "Si": 0.0, "Hf": 0.6, "Ga": 0.0, "Y": 0.0}, "threshold_shift_V": -0.624, "largest_force_left_eV_per_angstrom": 0.091, "dopants": {"Ga": {"effective_coordination_number": 4.18, "oxygen_bond_angstrom": 1.857, "share_of_its_oxygens_on_Si": 0.15, "share_of_its_oxygens_on_Hf": 0.54}, "Y": {"effective_coordination_number": 5.38, "oxygen_bond_angstrom": 2.318, "share_of_its_oxygens_on_Si": 0.4, "share_of_its_oxygens_on_Hf": 0.55}}, "Si_O_Si_bridges": 44, "oxygens_on_one_Si": 8, "O_O_bonds": 0}, "structure_from_the_learned_potentials": {"cell_angstrom": [10.5, 10.5, 29.0], "elements": "O O O O O Si Si O Si Si Si Si O O O O O O Si O O O Si O Si Si O Si Si O O O O O O Si O O O O Si O O O O Si Si Si O O O Si Si Si O O O O O O O Si O O O Si O O Si Si O O Hf Hf O Hf Hf O Hf O O O O O Hf O O O O Hf O O Hf Hf Hf Hf Hf O Hf O O Hf Hf O O O O O O O O Hf O O Hf O Hf O O O O O Hf O O Hf O O O O O Hf O O O O Hf O Hf O O O Hf O Ga O O O O O O Y Ga O O O Ga Y O Y Ga Y O O", "tags": "11100010101011010011110001001100010111001110101101010011110111000111000021212112221112111112212111112221211122222222222121111112212221112112122211111111111111111111", "positions_angstrom": [[7.391, 0.884, 9.785], [1.324, 7.908, 9.867], [9.677, 8.369, 12.767], [3.056, 2.138, 5.421], [9.836, 2.84, 7.714], [6.588, 8.017, 8.671], [9.32, 6.876, 12.218], [6.633, 6.939, 7.467], [2.859, 8.259, 9.483], [5.746, 5.693, 6.979], [5.773, 3.84, 12.349], [9.728, 3.36, 6.16], [9.153, 9.816, 10.696], [6.87, 8.868, 14.816], [7.892, 8.933, 8.516], [2.878, 0.406, 11.004], [4.562, 0.267, 6.588], [6.863, 2.815, 7.654], [6.333, 6.598, 11.602], [4.143, 3.611, 12.363], [6.57, 2.434, 11.982], [6.468, 7.385, 10.167], [1.737, 2.535, 6.255], [1.404, 1.349, 7.331], [3.181, 6.99, 6.834], [0.681, 6.431, 10.036], [0.522, 5.616, 8.663], [4.098, 9.515, 7.455], [9.626, 9.926, 12.236], [3.902, 9.714, 13.226], [2.936, 9.624, 8.607], [5.341, 8.984, 8.344], [10.031, 4.957, 6.285], [0.653, 0.066, 12.19], [1.696, 6.51, 6.433], [1.456, 1.11, 11.177], [3.748, 8.495, 10.812], [2.026, 6.966, 13.53], [3.284, 7.019, 8.469], [5.412, 4.876, 8.34], [4.01, 9.906, 11.624], [0.631, 1.499, 9.839], [6.002, 5.046, 11.263], [1.871, 3.975, 7.023], [6.324, 4.382, 13.733], [6.883, 3.196, 6.059], [1.374, 5.703, 12.795], [2.812, 3.062, 13.07], [3.531, 8.483, 6.332], [1.86, 4.353, 13.594], [0.426, 2.668, 5.299], [1.809, 7.425, 15.133], [5.512, 3.273, 8.454], [0.095, 1.511, 8.286], [9.712, 6.655, 10.667], [7.77, 6.633, 12.396], [1.569, 5.65, 11.189], [10.241, 5.804, 13.099], [6.562, 4.777, 5.93], [5.406, 0.13, 11.208], [8.801, 0.318, 13.279], [8.447, 10.25, 9.299], [9.449, 0.382, 8.189], [4.343, 6.039, 6.254], [8.344, 2.953, 5.452], [6.209, 1.454, 10.737], [5.378, 2.546, 9.864], [5.33, 7.26, 12.68], [0.892, 5.282, 7.125], [4.426, 1.811, 6.212], [4.299, 2.592, 7.635], [5.72, 2.302, 5.364], [7.354, 1.772, 23.271], [0.368, 3.104, 19.575], [2.101, 0.629, 23.69], [0.291, 8.166, 19.562], [3.853, 1.779, 23.271], [5.525, 6.794, 19.59], [2.268, 0.146, 18.38], [2.098, 5.883, 23.698], [0.351, 3.032, 21.692], [9.101, 8.322, 23.64], [0.389, 4.166, 17.777], [0.523, 8.436, 15.259], [3.747, 3.117, 19.516], [5.606, 0.629, 23.694], [3.204, 2.07, 14.265], [5.655, 3.785, 19.873], [5.74, 9.386, 19.973], [8.921, 0.061, 18.278], [0.243, 6.856, 18.0], [0.349, 5.558, 21.884], [3.849, 7.033, 23.268], [1.99, 5.698, 18.102], [9.102, 9.69, 22.162], [7.517, 2.876, 19.469], [7.278, 7.854, 19.507], [9.15, 4.243, 20.049], [5.008, 8.078, 14.444], [3.82, 9.39, 18.282], [9.099, 5.881, 23.701], [0.35, 1.775, 23.271], [5.602, 9.694, 22.165], [9.445, 1.754, 19.274], [5.601, 5.885, 23.698], [0.565, 1.777, 14.878], [2.586, 0.726, 16.519], [2.061, 4.346, 19.995], [7.354, 0.307, 21.873], [5.6, 3.071, 23.645], [9.102, 3.067, 23.654], [2.1, 9.696, 22.162], [2.098, 8.324, 23.634], [0.35, 8.284, 21.681], [7.352, 7.03, 23.27], [0.35, 0.311, 21.876], [9.101, 4.44, 22.179], [7.36, 3.03, 21.692], [5.597, 8.325, 23.64], [3.546, 4.164, 17.823], [3.852, 8.285, 21.682], [0.368, 9.791, 18.112], [9.045, 5.51, 18.141], [2.026, 6.958, 19.741], [9.222, 5.852, 16.069], [5.381, 5.654, 17.4], [8.755, 3.132, 14.987], [7.356, 8.279, 21.684], [3.85, 5.557, 21.885], [3.681, 6.723, 17.848], [3.854, 0.311, 21.878], [5.601, 4.445, 22.176], [2.103, 3.07, 23.646], [7.25, 6.399, 17.882], [2.017, 9.454, 20.096], [6.302, 1.694, 14.894], [0.349, 7.032, 23.268], [5.361, 6.636, 15.715], [3.846, 7.912, 19.585], [9.1, 0.624, 23.692], [9.029, 6.899, 19.762], [7.353, 5.557, 21.884], [2.098, 4.443, 22.174], [3.853, 3.032, 21.689], [5.467, 0.002, 18.485], [9.065, 9.476, 20.029], [5.724, 3.884, 16.435], [1.924, 1.839, 19.415], [1.703, 6.01, 15.965], [4.28, 1.468, 18.554], [1.75, 2.46, 11.996], [8.84, 7.99, 15.833], [6.881, 0.08, 15.52], [7.911, 8.853, 17.778], [5.461, 0.008, 16.642], [7.969, 3.8, 17.857], [9.33, 1.384, 14.701], [4.439, 2.023, 16.208], [8.682, 0.266, 16.12], [0.122, 4.212, 15.445], [6.958, 3.43, 15.125], [2.016, 0.059, 14.617], [7.085, 1.027, 18.726], [3.107, 8.39, 15.325]]}, "structure_after_r2SCAN": {"cell_angstrom": [10.5, 10.5, 29.0], "elements": "O O O O O Si Si O Si Si Si Si O O O O O O Si O O O Si O Si Si O Si Si O O O O O O Si O O O O Si O O O O Si Si Si O O O Si Si Si O O O O O O O Si O O O Si O O Si Si O O Hf Hf O Hf Hf O Hf O O O O O Hf O O O O Hf O O Hf Hf Hf Hf Hf O Hf O O Hf Hf O O O O O O O O Hf O O Hf O Hf O O O O O Hf O O Hf O O O O O Hf O O O O Hf O Hf O O O Hf O Ga O O O O O O Y Ga O O O Ga Y O Y Ga Y O O", "tags": "11100010101011010011110001001100010111001110101101010011110111000111000021212112221112111112212111112221211122222222222121111112212221112112122211111111111111111111", "positions_angstrom": [[7.426, 0.878, 9.817], [1.307, 7.926, 9.843], [9.642, 8.363, 12.74], [3.056, 2.138, 5.421], [9.836, 2.84, 7.714], [6.588, 8.017, 8.671], [9.295, 6.868, 12.185], [6.633, 6.939, 7.467], [2.848, 8.259, 9.474], [5.746, 5.693, 6.979], [5.751, 3.857, 12.301], [9.728, 3.36, 6.16], [9.209, 9.762, 10.636], [6.843, 8.897, 14.644], [7.892, 8.933, 8.516], [2.882, 0.444, 10.968], [4.562, 0.267, 6.588], [6.863, 2.815, 7.654], [6.312, 6.596, 11.587], [4.124, 3.612, 12.253], [6.579, 2.461, 11.963], [6.467, 7.402, 10.166], [1.737, 2.535, 6.255], [1.404, 1.349, 7.331], [3.181, 6.99, 6.834], [0.663, 6.452, 10.014], [0.522, 5.616, 8.663], [4.098, 9.515, 7.455], [9.627, 9.91, 12.179], [3.872, 9.747, 13.181], [2.936, 9.624, 8.607], [5.341, 8.984, 8.344], [10.031, 4.957, 6.285], [0.664, 0.049, 12.159], [1.696, 6.51, 6.433], [1.448, 1.118, 11.149], [3.731, 8.511, 10.797], [1.991, 7.032, 13.412], [3.284, 7.019, 8.469], [5.412, 4.876, 8.34], [4.002, 9.93, 11.585], [0.607, 1.501, 9.831], [5.998, 5.051, 11.206], [1.871, 3.975, 7.023], [6.253, 4.434, 13.686], [6.883, 3.196, 6.059], [1.375, 5.729, 12.73], [2.793, 3.09, 12.979], [3.531, 8.483, 6.332], [1.881, 4.391, 13.52], [0.426, 2.668, 5.299], [1.75, 7.473, 15.018], [5.512, 3.273, 8.454], [0.095, 1.511, 8.286], [9.692, 6.667, 10.637], [7.752, 6.613, 12.379], [1.565, 5.654, 11.13], [10.237, 5.794, 13.049], [6.562, 4.777, 5.93], [5.413, 0.133, 11.197], [8.762, 0.34, 13.142], [8.456, 10.242, 9.289], [9.449, 0.382, 8.189], [4.343, 6.039, 6.254], [8.344, 2.953, 5.452], [6.225, 1.455, 10.739], [5.389, 2.524, 9.849], [5.294, 7.259, 12.643], [0.892, 5.282, 7.125], [4.426, 1.811, 6.212], [4.299, 2.592, 7.635], [5.72, 2.302, 5.364], [7.229, 1.77, 23.063], [0.244, 3.094, 19.379], [1.976, 0.626, 23.482], [0.163, 8.171, 19.362], [3.728, 1.777, 23.062], [5.4, 6.798, 19.411], [2.143, 0.147, 18.205], [1.973, 5.88, 23.49], [0.226, 3.03, 21.484], [8.976, 8.32, 23.432], [0.271, 4.166, 17.588], [0.472, 8.489, 15.127], [3.618, 3.105, 19.313], [5.481, 0.626, 23.486], [3.167, 2.073, 14.15], [5.535, 3.791, 19.639], [5.632, 9.386, 19.759], [8.802, 0.064, 18.086], [0.112, 6.878, 17.799], [0.224, 5.555, 21.676], [3.724, 7.03, 23.06], [1.856, 5.689, 17.934], [8.977, 9.688, 21.954], [7.397, 2.868, 19.245], [7.172, 7.85, 19.321], [9.023, 4.238, 19.838], [4.964, 8.139, 14.382], [3.689, 9.383, 18.086], [8.974, 5.878, 23.493], [0.225, 1.773, 23.063], [5.478, 9.691, 21.957], [9.324, 1.749, 19.073], [5.476, 5.882, 23.49], [0.498, 1.824, 14.726], [2.47, 0.774, 16.376], [1.93, 4.346, 19.799], [7.229, 0.305, 21.665], [5.476, 3.068, 23.437], [8.977, 3.065, 23.446], [1.975, 9.694, 21.954], [1.973, 8.321, 23.426], [0.225, 8.281, 21.473], [7.227, 7.027, 23.062], [0.225, 0.308, 21.668], [8.976, 4.437, 21.971], [7.236, 3.028, 21.484], [5.472, 8.322, 23.432], [3.384, 4.126, 17.624], [3.727, 8.282, 21.474], [0.247, 9.801, 17.926], [8.935, 5.508, 17.966], [1.882, 6.953, 19.558], [9.11, 5.86, 15.895], [5.264, 5.666, 17.289], [8.685, 3.164, 14.812], [7.231, 8.277, 21.476], [3.725, 5.554, 21.677], [3.547, 6.7, 17.694], [3.73, 0.308, 21.67], [5.476, 4.442, 21.968], [1.978, 3.067, 23.438], [7.141, 6.365, 17.75], [1.903, 9.441, 19.898], [6.239, 1.753, 14.814], [0.224, 7.029, 23.06], [5.299, 6.69, 15.635], [3.704, 7.911, 19.392], [8.975, 0.621, 23.484], [8.923, 6.894, 19.588], [7.228, 5.554, 21.676], [1.973, 4.44, 21.966], [3.728, 3.03, 21.48], [5.349, -0.035, 18.251], [8.927, 9.472, 19.828], [5.607, 3.909, 16.331], [1.808, 1.84, 19.227], [1.604, 6.042, 15.805], [4.185, 1.45, 18.389], [1.704, 2.489, 11.935], [8.797, 8.0, 15.663], [6.804, 0.108, 15.346], [7.808, 8.838, 17.579], [5.329, -0.058, 16.404], [7.879, 3.77, 17.631], [9.264, 1.425, 14.56], [4.349, 2.047, 16.073], [8.599, 0.3, 15.959], [0.027, 4.246, 15.26], [6.905, 3.481, 15.077], [1.942, 0.08, 14.488], [6.953, 1.024, 18.491], [3.043, 8.419, 15.247]]}, "run_times": ["melt and quench of 2 cells with the learned potential PET-MAD, 64 runs (164 atoms): 1,965 to 5,488 s each on 4 vCPUs (AMD EPYC, Intel Xeon).", "r²SCAN relaxation, 127 runs (164 atoms): 103 to 983 s each on 16 vCPUs (AMD EPYC, Intel Xeon).", "HSE06 single point, 4 runs (164 atoms): 441 to 606 s each on 16 vCPUs (AMD EPYC)."]}